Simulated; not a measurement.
{"formula": "Sn2Sb2Te4S", "space_group": "P-3m1", "property": "dielectric response", "method": {"name": "r²SCAN perturbation theory for the field, and r²SCAN+rVV10 finite displacements for the vibrations, at 0 K", "program": "dft", "known_error": "In our tests against measurements, in r²SCAN, electronic permittivities were typically 5% off (81 crystals)."}, "notes": ["The remaining notes are on the crystal's structure and ground state.", "Without spin–orbit coupling, a narrow gap in r²SCAN+rVV10 of a compound of Sb, Te, Hg or Tl can be too wide as well as too narrow.", "With spin–orbit coupling a gap in r²SCAN+rVV10 is usually too narrow, so it needn't be nearer the real one than the gap without."], "caution": "Some of these results are doubtful; see the notes after them.", "structure": {"cell": {"a": 4.288, "c": 17.281}, "sites": [["Sn", "2d", "1/3", "2/3", 0.0904], ["Sb", "2c", 0, 0, 0.3161], ["Te", "2d", "1/3", "2/3", 0.4135], ["Te", "2d", "1/3", "2/3", 0.7998], ["S", "1a", 0, 0, 0]], "relaxed_in": "r²SCAN+rVV10", "starting_structure": "a calculated one, made by putting other elements into a structure from the Materials Project or the Crystallography Open Database and relaxing it with the learned potential PET-OMat"}, "values": {"static_permittivity": null, "electronic_permittivity": null, "ionic_permittivity": null, "refractive_index": null, "principal_refractive_indices": null, "birefringence": null, "reflectance_below_the_gap": null, "electronic_polarisability_Å3_per_formula_unit": null, "static_permittivity_tensor": null, "electronic_permittivity_tensor": null, "born_charges_e": null, "infrared_active_frequencies_cm-1": null, "permittivity_that_each_adds": null, "other_optical_frequencies_cm-1": null, "highest_polar_longitudinal_frequency_cm-1": null}, "ground_state": {"method": "r²SCAN+rVV10", "program": "dft", "energy_above_hull_meV_per_atom": 29, "magnetic_order": "none"}, "notes_on_the_results": {"notes": ["The numbers that follow are only as calculated, and are too unsure to count as results. In r²SCAN+rVV10 the least direct gap is only 0.21 eV, under our limit of 0.3 eV, below which the response to a field may not be converged.", "Electronic permittivity ε∞, with the ions held: 40.11 in the plane of a and b and 28.52 along c, with a mean of 36.25. Well below the gap and above the vibrations, the mean gives a refractive index of 6.020, and the birefringence is 0.992, with the lower index for a field along c. The least direct gap is only 0.21 eV in r²SCAN+rVV10, whose gaps are usually too narrow, so the electronic permittivity and the figures that grow with it may be too large. In our tests r²SCAN's ε∞ was 7% above measurement in GaAs, but 29% in Cu₂O, whose band edge has d states.", "Born charges in e, as means over directions: Sn +6.09 (principal values +4.75, +6.76 and +6.76), Sb +7.19 (principal values +3.66, +8.96 and +8.96), Te1 −4.18 (principal values −5.68, −5.68 and −1.18), Te2 −5.64 (principal values −6.06, −6.06 and −4.80), S −6.92 (principal values −7.96, −7.96 and −4.84).", "The static permittivity is too unsure to count as a result. A polar vibration, at 13i cm⁻¹, is too near zero to tell whether the crystal would distort, since for such a vibration a real frequency under 20 cm⁻¹ can't be told from an imaginary one. From the electrons and the real vibrations alone, the static permittivity would be 71.0 in the plane of a and b and 50.2 along c, with a mean of 64.0. That leaves out a polar vibration that came out imaginary or at zero, so a real crystal's value may be far higher for a field along that vibration's dipole.", "Optical vibrations at Γ, without the longitudinal shift, in cm⁻¹: 13i* (×2), 25 (×2), 41, 52* (×2), 61 (×2), 75*, 92 (×2), 96, 105*, 106* (×2), 110 (×2), 142, 147* (×2), 152*, 171, 195*. Those marked * are infrared-active. The lowest optical vibration's kinetic energy is 40% Sn, 34% Te, 13% S and 13% Sb, and the highest one's 66% S, 17% Sb and 11% Te. With the field that a long polar wave brings, the highest frequency in any direction is 201 cm⁻¹, and that vibration's kinetic energy is 81% S.", "By site, the lowest vibration's kinetic energy is 40% Sn, 20% Te2, 14% Te1, 13% S and 13% Sb.", "Spin–orbit coupling closes the gap in r²SCAN+rVV10, so these values, which leave it out, may be far off."]}, "run_times": {"this_property": ["r²SCAN+rVV10 finite-difference Γ-point phonons with their ground state, 2 runs (9 atoms): 60 s (225 k-points) and 3.0 min (784 k-points) on 16 vCPUs (AMD EPYC).", "r²SCAN DFPT permittivity and Born charges with their ground state (9 atoms, 225 k-points, 2,304-point k-mesh for the density and further k-points of its own for the field's response): 93 s on 16 vCPUs (AMD EPYC).", "Together these used 90 vCPU-minutes."]}}